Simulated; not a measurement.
{"formula": "HfTiO4", "space_group": "I4_1/a", "property": "point defect", "of": {"defect": "Nb on Hf's site"}, "method": {"name": "HSE06 supercell at one k-point, with the atoms held where r²SCAN left them after a search in PBEsol, and corrected for its size", "program": "VASP 6.6.1, with our DFT code for the band gap and the permittivities, and pydefect 0.10.1 for the correction"}, "notes": ["Charges from +1 to −1 were calculated, in a supercell of 96 atoms whose images lie 9.9 Å apart. There, at one mean-value k-point, away from Γ, VASP relaxed ten defect structures with PBEsol, and then, with r²SCAN, the best at each charge that the defect held. A relaxation stops, often at its first step in the second functional, once it is predicted to gain under 4 meV more in the first or 8 meV in the second, and that gain is counted. One that runs out of steps may have up to 50 meV left. The size correction (after Kumagai and Oba) uses a static permittivity of 16 to 34 by axis.", "Where Nb has a partly filled d or f shell, its levels are less sure, since its structures and spins come from semilocal functionals, and a hybrid too can misplace such a shell.", "Only the nearest neighbours are listed, so longer bonds may be left out.", "In such a compound of Ti, HSE06's gap may be too wide as well as too narrow, and the levels' depths err with it.", "The remaining notes are on the crystal's structure and ground state.", "In a wide-gap oxide of Ti, V, Nb, Ta, Mo or W, the gap in r²SCAN is typically 0 to 15% below the measured edge of absorption, by our tests."], "caution": "Some of these results are doubtful; see the notes after them.", "values": {"host_band_gap_eV": 4.97, "stable_charges": [1, 0], "further_charges_may_be_stable": true, "transition_levels": [{"charges": "+1/0", "above_valence_band_eV": 3.34, "below_conduction_band_eV": 1.62}]}, "structure": {"origin_choice": 2, "cell": {"a": 4.944, "c": 10.421}, "sites": [["Hf", "4a", 0, 0.25, 0.125], ["Ti", "4b", 0, 0.25, 0.625], ["O", "16f", 0.1862, 0.0172, 0.2885]], "relaxed_in": "r²SCAN", "starting_structure": "a calculated one from the Alexandria database"}, "ground_state": {"method": "r²SCAN", "program": "our DFT code", "energy_above_hull_meV_per_atom": 19, "magnetic_order": "none"}, "notes_on_the_results": {"notes": ["VASP then ran HSE06 on three of the defect's structures and on the perfect cell, with the atoms held. Those are the states that were stable in r²SCAN or might become so, with any other spin that lay lowest in PBEsol but that neither of the two could hold, and the hybrid hasn't tested any other charge. The valence-band top is the perfect cell's highest level, moved by r²SCAN's step from its k-point to the true top, and the gap of 5.0 eV is HSE06's by our DFT code. These values leave out spin–orbit coupling, which hardly changes the ground state's gap.", "The study in r²SCAN has these doubts. At a charge of −1, but for the move of the conduction-band bottom to HSE06's, electrons are bound hardly more deeply than in the perfect crystal, if at all, and may lie on the host. So that charge isn't counted. Whether a charge more negative than 0 is stable isn't known, since that turns on an energy that this method can't give. The hybrid ran only on its structures, so a level beside a charge of −1 isn't settled here either.", "As the Fermi level rises through the gap, the defect's charge goes from +1 to 0. (+1/0) lies 3.34 eV above the valence-band top and 1.62 eV below the conduction-band bottom. No negative state was found to be stable in the gap (though the crossing (0/−1) lies only 0.15 eV inside the conduction band).", "Counting from the valence-band top, the study from r²SCAN's energies, in the same gap, has (+1/0) at 3.46 eV; (0/−1) at 4.58 eV. Not all of that study's levels are settled.", "At a charge of +1, it has 8 O at 2.04 to 2.23 Å, where Hf had 8 O at 2.13 to 2.25 Å. At a charge of 0, with one unpaired electron and 89% of the atoms' spin on one Nb, it has 8 O at 2.14 to 2.23 Å, where Hf had 8 O at 2.13 to 2.25 Å."], "on_the_method": {"known_error": "Twenty donors' levels were 0.13 eV from measured ones on average, but the eight deeper than 0.1 eV were 0.3 off and the worst 1.2."}}, "run_times": {"this_property": ["Our DFT code, r²SCAN single point (12 atoms, 75 k-points): 7 s on 4 vCPUs (Intel Xeon).", "Our DFT code, HSE06 single point with band energies (12 atoms, 4×4×4 k-mesh, bands at 3 k-points): 39 s on 16 vCPUs (AMD EPYC).", "Our DFT code, r²SCAN single point with band energies (12 atoms, 147 k-points, bands at 4 k-points): 9 s on 4 vCPUs (AMD EPYC).", "Our DFT code, r²SCAN DFPT Γ-point phonons, permittivity and Born charges with their ground state (12 atoms, 75 k-points, further k-points of its own for the field's response): 19 s on 16 vCPUs (AMD EPYC).", "pydefect, finite-size charge corrections, 12 runs: 2 to 5 s each on 4 vCPUs, summing to 44 s.", "Its runs, timed or not, include those on the perfect crystal, and the semilocal search for the defect's structures."]}}